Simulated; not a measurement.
{"formula": "SnVO(PO4)", "space_group": "P-1", "property": "surface energy and band edges", "of": {"face": "(0 0 1)", "termination": "SnO, with O at 1.15 Å beneath it as cut"}, "method": {"name": "r²SCAN+U (U = 1 eV on V) on a slab, with HSE06 for the band edges that are marked so", "program": "dft", "known_error": "Magnets with a gap are untested, and on ten faces of other crystals ionisation energies were on average 0.8 eV too low in r²SCAN and 0.4 eV off in HSE06, and up to 1.7 and 1.1 too low. No slab in those tests had a U."}, "notes": ["The slab was started in the crystal's magnetic order, and no other was tried at the face.", "The moments are sizes, for each element's outermost atoms, however deep those lie. Each is within a sphere whose radius is about 0.4 of its atom's shortest bond, so a change in that bond at the face changes the value by that alone.", "The cut breaks 11.6 Sn–O (2.37 to 2.39 Å) and 5.8 V–O (2.03 Å) bonds per nm², for the two new faces together.", "The slab is bare and stoichiometric. A learned potential (PET-OMat) chose its cut and starting positions, from which r²SCAN+U relaxed it, with its middle held. A reconstruction may have been missed.", "The values leave out spin–orbit coupling.", "The remaining notes are on the crystal's structure and ground state.", "In our tests on oxides, the gap in r²SCAN with a U missed measured ones by 0.5 eV on average, and was about as often too wide as too narrow.", "r²SCAN+U can choose the wrong magnetic order, or give one to a crystal that really has none."], "caution": "Some of these results are doubtful; see the notes after them.", "structure": {"cell": {"a": 5.267, "b": 6.579, "c": 6.87, "alpha": 112.88, "beta": 107.63, "gamma": 95.56}, "sites": [["Sn", "2i", 0.0995, 0.2778, 0.0305], ["V", "2i", 0.3411, 0.8646, 0.7407], ["P", "2i", 0.325, 0.3074, 0.6037], ["O", "2i", 0.0695, 0.2628, 0.3956], ["O", "2i", 0.2639, 0.1661, 0.726], ["O", "2i", 0.2779, 1.0028, 0.0379], ["O", "2i", 0.4075, 0.5637, 0.7708], ["O", "2i", 0.4352, 0.7572, 0.4696]], "relaxed_in": "r²SCAN+U (U = 1 eV on V)", "starting_structure": "a calculated one from the Materials Project", "slab": {"atoms": 48, "thickness_A": 17.6, "surface_cell": {"a": 5.27, "b": 6.58, "gamma": 95.6}}}, "values": {"surface_energy_J_per_m2": 0.67, "ionisation_energy_eV": 4.86, "electron_affinity_eV": 3.74, "ionisation_energy_hse06_eV": 5.3, "electron_affinity_hse06_eV": 3.02, "gap_at_face_eV": 1.12, "tensile_surface_stress_averaged_over_directions_N_per_m": 0.3, "outer_atoms_move_out_from_slab_middle_A": {"Sn": -0.07, "O": 0.02}, "moment_within_spheres_of_topmost_atoms_μB": {"V": 1.41}, "their_moment_within_spheres_in_the_crystal_μB": {"V": 1.53}}, "ground_state": {"method": "r²SCAN+U", "program": "dft", "energy_above_hull_meV_per_atom": 0, "magnetic_order": "antiferromagnetic"}, "notes_on_the_results": {"notes": ["In HSE06 the crystal and the slab may have their open shells in different states, so its band edges are less sure.", "In the slab's middle, the orbitals that have a U started from the crystal's own filling. Near its faces they went on from a thinner slab's, which had started from that too. The free atoms were slightly shaken. Some or all of the outer V ions ended in another filling than the crystal's. The outer ions' other fillings weren't searched, and one may lie lower.", "Another cut of this face gives 0.62 J/m², as the mean of its two sides.", "Another cut of this face, which the learned potential puts about as low or lower, wasn't calculated to the end or failed a check."]}, "run_times": {"this_property": ["The learned potential PET-OMat, first guess at the structure, which DFT may not use (16 atoms): 11 s on 4 vCPUs (Intel Xeon).", "The learned potential PET-OMat, screening and relaxations of candidate slabs, 4 runs: from 1.9 min (at most 96 atoms, 1 face) to 7.3 min (at most 96 atoms, 15 faces) on 16 vCPUs (AMD EPYC), summing to 15 min.", "r²SCAN+U relaxation in a fixed cell, 14 runs (spin-polarised): from 24 s (16 atoms, 60 k-points, 6 steps) to 6.1 min (96 atoms, 8 k-points, cell with vacuum, 8 steps) on 16 vCPUs (AMD EPYC), summing to 32 min.", "r²SCAN+U single point, 24 runs (spin-polarised): from 12 s (16 atoms, 60 k-points) to 20 min (48 atoms, 99 k-points, cell with vacuum) on 16 vCPUs (AMD EPYC), summing to 59 min.", "r²SCAN+U single point (96 atoms, 55 k-points, spin-polarised, cell with vacuum): 17 min on 32 vCPUs (AMD EPYC).", "r²SCAN+U single point with band energies, 4 runs (spin-polarised, cell with vacuum): from 1.7 min (48 atoms, 16 k-points, bands at 29 k-points) to 6.7 min (96 atoms, 18 k-points, bands at 22 k-points) on 16 vCPUs (AMD EPYC), summing to 14 min.", "r²SCAN+U single point with band energies (16 atoms, 36 k-points, bands at 1 k-point, spin-polarised): 26 s on 4 vCPUs (AMD EPYC).", "HSE06 single point with band energies (16 atoms, 36 k-points, bands at 2 k-points, spin-polarised): 1.9 min on 16 vCPUs (AMD EPYC).", "HSE06 single point, 3 runs (spin-polarised, cell with vacuum): from 27 min (32 atoms, 6 k-points) to 57 min (48 atoms, 4 k-points) on 16 vCPUs (AMD EPYC), summing to 2.1 h.", "HSE06 single point (64 atoms, 8 k-points, spin-polarised, cell with vacuum): 2.5 h on 32 vCPUs (AMD EPYC).", "Together these used 157 vCPU-hours.", "These runs were for 6 cuts of its faces together."]}}